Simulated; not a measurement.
{"film": "amorphous In–Zn oxide (In:Zn = 5:1)", "defect": "an oxygen vacancy", "method": "Plane-wave PAW DFT in VASP 6.6.1, with the potentials In_d, Ga_d_GW, Zn, O and H, at 450 eV, in a periodic amorphous cell of about 72 metal atoms, made self-consistent at the one k-point (¼, ¼, ¼). Each run begins with a rough one in PBEsol, which in a charged cell gives a BRMIX warning, as it starts from neutral atoms. Every run is a single point at a structure that r²SCAN relaxed in our DFT code, in a cell that a learned potential had quenched. A defect's structure is a minimum from a search about one site. It needn't be the lowest there, nor its charge the stable one. The cell has one defect for about 100 O, and a uniform background cancels any charge. Its O are matched to the perfect film's by the least movement, which also names any vacant site, and a distance from the defect is from the nearest of that site and its H. The O K edge is the absorption of X-rays by one O's 1s electron, in the dipole approximation, as the mean of three polarisations. The cell is made self-consistent, without spin, with a whole 1s electron or half of one taken from that O and from the cell, in the meta-GGA r²SCAN or LAK. With that density held, the empty levels are found at four special k-points. A line's energy is its level, plus the cost in total energy of the whole hole in the same functional, plus one constant for each method, which puts crystalline ZnO's highest peak at 537.6 eV, the median of seven published spectra, which span 1.1 eV. Lines are Gaussians, 1 eV wide at half height, and there are no vibrations or excitations of a second electron. Everything is for 528 to 548 eV. The edge is where the cross-section first reaches 0.25 Mb, the mean energy is weighted by it, and a peak is a maximum that stands out by 3% of the highest. An initial-state shift is the depth of r²SCAN's 1s level with no hole, less the mean in the perfect cell. For that, the levels of the half of the atoms that lie furthest from the defect are aligned with the perfect cell's. The O is the hydroxyl's, or at a vacancy the one within 4 Å whose level the vacancy changes most, up or down. It's compared with the O at the same site of the perfect film. A film's spectrum would be the mean over all its O. In, Ga and Zn count as bonded to O within 2.65, 2.35 and 2.5 Å, and to H within 2.45, 2.2 and 2.25, and H to O within 1.3.", "film's_making": "The film is modelled by 7 cubic, periodic and stoichiometric cells of 174 atoms, with no surface and no hydrogen of their own. A learned potential cooled each from a melt, at 30 K/ps from 1,900 to 700 K, at no pressure. Most compositions were cooled more slowly, but those like this one then tend to crystallise. 1 more of this film's cells was dropped for beginning to crystallise. r²SCAN relaxed the cells to zero pressure, though a cube keeps a shear stress of about 1 GPa, and aged them: it put a vacancy (neutral, and +2) or a proton at each O, or a hydride beside each metal atom, relaxed, undid that and relaxed again, and kept any form that was over 0.04 eV lower with no O–O or metal–metal bond. A wider search can still find lower ones. A sputtered or ALD film isn't made so, and its structure may differ.", "known_errors": "At three sites in r²SCAN with a whole hole, a 3×3×3 mesh in place of the four k-points changed the cross-section by 1% on average, and moved the edge and peaks by at most 0.1 eV, though a faint peak can come or go. No larger cell was tried, and no second code has repeated a spectrum.", "lab_check": "Six measured peaks of crystalline β-Ga₂O₃, In₂O₃ and Mg(OH)₂ were compared with our nearest ones. On the scale that we had fixed beforehand, from the highest peaks of ZnO and MgO, r²SCAN's with a whole hole were 1.0 eV off on average, or 30% of the peaks' spacing, which misses our bar of 15%. That matched different peaks of MgO, so after seeing the spectra we set the scale here on ZnO alone. On it the miss is 0.5 eV (15%) with a whole hole in either functional, which is no fresh test. Half a hole does as well on the oxides, but gives no separate first peak in the hydroxide. The heights weren't checked, and we found no measured spectrum of a film like these or of a defect.", "series": "O K edges: oxygen vacancies in amorphous In–Zn oxide (In:Zn = 5:1)", "cell": {"name": "cell 7, site 123", "atoms_with_no_defect": "In60 Zn12 O102", "side_Å": 13.26, "film's_density_g/cm³": 6.63}, "charge": "0", "metals_about_the_vacant_site_in_the_perfect_film": "In3", "atoms_within_4_Å_of_the_defect_or_described_below,_by_their_numbers_in_this_cell,_xyz_in_Å": "the vacant site: 0.00 0.00 0.00; O 124: 0.14 1.94 0.49; In 27: 1.54 0.78 1.46; O 79: -0.47 -0.33 2.24; In 33: -1.71 1.13 1.13; In 10: 0.42 -2.02 1.30; O 139: -0.42 -1.19 -2.35; In 24: 0.66 0.53 -2.69; O 169: -2.86 -0.46 0.29; O 145: -0.65 -2.95 -0.34; In 13: -2.22 -1.85 -1.33; O 114: 2.08 -2.50 0.06; O 115: 2.59 0.34 -2.02; O 110: 0.05 2.45 -2.41; O 108: -2.79 2.04 -0.49; In 47: 3.41 -0.74 -0.17; In 6: 0.90 3.62 -0.80; In 56: 0.94 -3.28 -1.73", "about_this_form": ["In r²SCAN this form's highest filled level lies 0.3 to 0.7 eV under the conduction edge. ", "The perfect film here is a lower form of the cell, to which the search for this defect led."], "O": "atom 145", "is": "the most changed O within 4 Å", "neighbours_(and_how_many_O_each_metal_has)": "In at 2.14 Å (6 O), In at 2.16 Å (6 O), In at 2.17 Å (5 O), In at 2.21 Å (5 O)", "from_the_defect_Å": 3.04, "in_the_perfect_film": "In at 2.14 Å (6 O), In at 2.15 Å (5 O), In at 2.15 Å (6 O), In at 2.17 Å (6 O)", "moved_from_there_Å": 0.08, "initial-state_shift_in_r²SCAN_eV": 0.21, "of_which_the_change_from_the_perfect_film_eV": 0.5, "absorption_in_the_perfect_film": {"cross-section_in_Mb_at_every_0.5_eV_from_528_eV": {"r²SCAN, whole hole": "0.00 0.00 0.00 0.00 0.02 0.04 0.09 0.17 0.29 0.57 0.95 1.09 0.86 0.56 0.50 0.61 0.66 0.59 0.54 0.56 0.64 0.75 0.78 0.73 0.70 0.70 0.69 0.60 0.51 0.40 0.35 0.42 0.45 0.40 0.33 0.28 0.27 0.29 0.31 0.34 0.38", "r²SCAN, half a hole": "0.00 0.00 0.00 0.02 0.05 0.09 0.13 0.20 0.33 0.61 0.94 1.09 0.92 0.68 0.64 0.69 0.70 0.65 0.60 0.62 0.73 0.81 0.83 0.85 0.91 0.95 0.88 0.76 0.60 0.47 0.49 0.55 0.53 0.45 0.36 0.33 0.34 0.34 0.35 0.40 0.42", "LAK, whole hole": "0.00 0.00 0.00 0.00 0.02 0.05 0.10 0.16 0.29 0.57 0.92 1.04 0.83 0.58 0.52 0.60 0.63 0.56 0.52 0.53 0.61 0.71 0.72 0.68 0.66 0.67 0.67 0.59 0.50 0.41 0.36 0.42 0.45 0.39 0.32 0.27 0.27 0.29 0.31 0.34 0.38"}, "peaks_in_eV_(and_Mb)": {"r²SCAN, whole hole": "533.4 (1.10), 535.9 (0.66), 538.8 (0.78), 543.9 (0.45)", "r²SCAN, half a hole": "533.4 (1.09), 535.8 (0.70), 540.4 (0.95), 543.6 (0.56)", "LAK, whole hole": "533.4 (1.04), 535.8 (0.63), 538.8 (0.73), 543.9 (0.46)"}, "edge_eV": {"r²SCAN, whole hole": 531.86, "r²SCAN, half a hole": 531.76, "LAK, whole hole": 531.89}, "mean_energy_eV": {"r²SCAN, whole hole": 538.64, "r²SCAN, half a hole": 538.79, "LAK, whole hole": 538.66}}, "absorption_with_the_defect": {"cross-section_in_Mb_at_every_0.5_eV_from_528_eV": {"r²SCAN, whole hole": "0.00 0.00 0.00 0.00 0.00 0.03 0.11 0.24 0.38 0.55 0.87 1.13 1.07 0.78 0.58 0.56 0.59 0.57 0.59 0.66 0.66 0.62 0.58 0.55 0.59 0.61 0.57 0.54 0.47 0.40 0.38 0.38 0.38 0.37 0.36 0.36 0.35 0.36 0.35 0.36 0.38", "r²SCAN, half a hole": "0.00 0.00 0.00 0.01 0.03 0.09 0.19 0.29 0.39 0.57 0.88 1.17 1.16 0.89 0.70 0.65 0.66 0.68 0.76 0.78 0.77 0.72 0.65 0.67 0.72 0.75 0.74 0.68 0.57 0.49 0.47 0.45 0.46 0.44 0.42 0.40 0.39 0.38 0.39 0.40 0.44", "LAK, whole hole": "0.00 0.00 0.00 0.00 0.01 0.04 0.13 0.26 0.37 0.55 0.85 1.09 1.03 0.78 0.59 0.57 0.57 0.54 0.57 0.64 0.62 0.58 0.54 0.52 0.55 0.57 0.54 0.51 0.46 0.41 0.38 0.38 0.37 0.38 0.37 0.36 0.35 0.35 0.35 0.35 0.39"}, "peaks_in_eV_(and_Mb)": {"r²SCAN, whole hole": "533.6 (1.15), 537.7 (0.68), 540.4 (0.61)", "r²SCAN, half a hole": "533.7 (1.21), 537.4 (0.78), 540.7 (0.75)", "LAK, whole hole": "533.6 (1.10), 537.6 (0.64), 540.4 (0.57)"}, "edge_eV": {"r²SCAN, whole hole": 531.52, "r²SCAN, half a hole": 531.29, "LAK, whole hole": 531.48}, "mean_energy_eV": {"r²SCAN, whole hole": 538.54, "r²SCAN, half a hole": 538.6, "LAK, whole hole": 538.53}}, "change_from_the_perfect_film_eV": {"edge": {"r²SCAN, whole hole": -0.34, "r²SCAN, half a hole": -0.47, "LAK, whole hole": -0.41}, "mean energy": {"r²SCAN, whole hole": -0.1, "r²SCAN, half a hole": -0.19, "LAK, whole hole": -0.13}}, "run_times": ["r²SCAN ground state, with core levels and field gradients, in VASP, 2 runs (173 to 174 atoms): 502 to 607 s each on 16 vCPUs (AMD EPYC, Intel Xeon).", "r²SCAN single point with a core hole, and its absorption at that density, in VASP, 2 runs (173 to 174 atoms): 2,611 to 2,962 s each on 16 vCPUs (AMD EPYC).", "r²SCAN single point with half a core hole, and its absorption at that density, in VASP, 2 runs (173 to 174 atoms): 1,572 to 3,011 s each on 16 vCPUs (AMD EPYC, Intel Xeon).", "LAK single point with a core hole, and its absorption at that density, in VASP, 2 runs (173 to 174 atoms): 1,052 to 2,710 s each on 16 vCPUs (AMD EPYC).", "LAK ground state, with core levels and field gradients, in VASP, 2 runs (173 to 174 atoms): 732 to 804 s each on 16 vCPUs (Intel Xeon)."]}